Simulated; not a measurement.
{"formula": "ZnTa2O6", "space_group": "P4_2/mnm", "property": "point defect", "of": {"defect": "Ta vacancy"}, "method": {"name": "r²SCAN supercell at one k-point, searched from several starting structures in PBEsol, corrected for its size, and set against HSE06's band edges", "program": "VASP 6.6.1, with our DFT code for the band edges and the permittivity, our DFT code for the search for higher spins, and pydefect 0.10.1 for the correction", "known_error": "This sort of defect wasn't checked systematically, but donors' levels deeper than 0.1 eV were 0.4 eV from measured ones on average, and anion vacancies' 0.6 eV; formation energies were 0.5 eV off for Schottky and Frenkel pairs, nearly all in halides, and a like calculation of neutral oxygen vacancies was 0.8 eV off."}, "notes": ["Charges from +3 to −5 were calculated, in a supercell of 72 atoms whose images lie 9.5 Å apart. There, at one mean-value k-point, away from Γ, VASP relaxed 58 defect structures with PBEsol, and then, with r²SCAN, the best at each charge that the defect held. A relaxation stops, often at its first step in the second functional, once it is predicted to gain under 4 meV more in the first or 8 meV in the second, and that gain is counted. One that runs out of steps may have up to 50 meV left. The size correction (after Kumagai and Oba) uses a static permittivity of 38 to 40 by axis.", "The remaining notes are on the crystal's structure and ground state.", "In a wide-gap oxide of Ti, V, Nb, Ta, Mo or W, the gap in r²SCAN is typically 0 to 15% below the measured edge of absorption, by our tests."], "caution": "Some of these results are doubtful; see the notes after them.", "structure": {"cell": {"a": 4.739, "c": 9.188}, "sites": [["Zn", "2a", 0, 0, 0], ["Ta", "4e", 0, 0, 0.332], ["O", "4f", 0.3109, 0.3109, 0], ["O", "8j", 0.2957, 0.2957, 0.323]], "relaxed_in": "r²SCAN", "starting_structure": "a calculated one from the Materials Cloud three-dimensional crystals database, as copied in the data set Massive Atomic Diversity"}, "values": {"host_band_gap_eV": 4.47, "stable_charges": null, "transition_levels": [{"charges": "+3/+1", "above_valence_band_eV": null, "below_conduction_band_eV": null}, {"charges": "+1/0", "above_valence_band_eV": null, "below_conduction_band_eV": null}, {"charges": "0/-5", "above_valence_band_eV": 1.53, "below_conduction_band_eV": 2.94}], "formation_energy_with_fermi_level_at_valence_band_top_eV": {"+3": 4.4, "+2": 5.88, "+1": null, "0": 7.35, "-1": 8.91, "-2": 10.53, "-3": null, "-5": null}, "formation_energy_with_fermi_level_in_mid_gap_eV": null, "growth_for_these_energies": {"favours_the_defect": "most", "chemical_potentials_from_elements_at_0_K_eV": {"Ta": -8.13}, "in_equilibrium_with": ["O₂ gas at 1000 K and 1 bar", "solid Zn₃Ta₂O₈ from the Materials Project"]}, "opposite_growth": {"chemical_potentials_from_elements_at_0_K_eV": {"Ta": -2.2}, "in_equilibrium_with": ["elemental Zn", "solid Ta₂O₅ (structure by analogy)"], "adds_to_formation_energy_eV": 5.93}, "unpaired_electrons": {"+3": 0, "+1": null, "0": 1, "-5": null}}, "ground_state": {"method": "r²SCAN", "program": "our DFT code", "energy_above_hull_meV_per_atom": 7, "magnetic_order": "none"}, "notes_on_the_results": {"notes": ["Aligned by the mean electrostatic potential, HSE06's valence-band top lies 0.72 eV below r²SCAN's, and its conduction-band bottom 0.33 eV above r²SCAN's, whose gap is 3.42 eV with the supercell's settings. These values leave out spin–orbit coupling, which narrows the ground state's gap by 0.02 eV. Unless it is said below, a deep level stays put while those edges move, so its depth changes by that edge's shift.", "At a charge of −5, its 6 nearest O (at first 1.99 Å away) move about 0.2 Å outwards. At a charge of 0, with one unpaired electron and 92% of the atoms' spin on three O, one O atom nearby moves 1.8 Å, into the empty site, and then has 2 O at 1.35 to 1.38 Å. At a charge of +3, one O atom nearby moves 2.4 Å, into the empty site, and then has 2 O at 1.36 to 1.43 Å, while one other O atom moves 1.9 Å, and 5 atoms have between them formed 3 O–O bonds of 1.30 to 1.43 Å.", "At a charge of −3 it or the atoms near it can rearrange, but the best such structure that was found seems to miss being stable by 0.37 eV (which isn't settled) where it comes nearest: one O atom nearby moves 1.0 Å, and then has 1 O at 1.45 Å.", "Where a closed shell's last filled and first empty orbitals lay close in energy and were at least partly localised, our DFT code relaxed it in r²SCAN both without spin and as a triplet. For the charge of +1, where they lay 0.15 eV apart, the triplet lies 0.68 eV higher than the closed shell once the spread carriers have moved with the band edges (0.04 eV lower before). So the spin at +1 is unsure in r²SCAN. No state with opposed spins and no net moment was sought.", "At a charge of 0 the defect can capture an electron from the conduction-band bottom, which frees 2.91 eV. Its luminescence isn't settled, since with the atoms held the charge of −1 didn't stay on the defect, so these numbers are only for information. The atoms then rearrange, by 15.6 amu^½ Å in mass-weighted distance, and give 3.11 eV to phonons, which is more than that, so it gives off no light. Of that relaxation, 0.23 eV is the correction for the cell's size, mostly for the ions' polarisation beyond it. The motion and its forces are only those within the cell. An atom moves by 1.5 Å or more, so that distance is too long if a like site lies nearer. By the forces that set off that motion, the phonons' mean energy is 11 meV, and so the Huang–Rhys factor is 295. The two states' parabolas cross 0.00 eV up, which is the classical barrier to capture without light. Any error in HSE06's gap passes into these energies. This capture is at the level (0/−1), 1.56 eV above the valence-band top and 2.91 eV below the conduction-band bottom. That isn't among the levels above, since the state at a charge of −1 seems to miss being stable by 0.03 eV (which isn't settled) where it comes nearest. In that state, with two unpaired electrons and 81% of the atoms' spin on two O, one O atom nearby moves 1.5 Å towards the site, and then has 1 O at 1.25 Å.", "At a charge of −3 or above, the vacancy's holes can bond the anions around it in many ways. So further starting structures brought those anions together, or moved one towards the empty site. The most promising new structures, if any, were also relaxed in r²SCAN, and count where it finds them clearly lower. A still lower one isn't ruled out. At a charge of −5 the correction for the cell's size is 2.0 eV. It takes the charge as a point, and hasn't been tested here at so high a charge, so what rests on that state is less sure than usual.", "This method gives each carrier all of its band edge's move from r²SCAN to HSE06, or none of it, though a carrier may really take a part. Carriers that several atoms near the defect share are given none, which may leave the calculated state too low at a charge of +3, +1, 0 and −1. So the energy at a charge of +1 turns on that, and isn't settled.", "The closed shell at a charge of +1 came out unstable beside a stable open one, from whose structure it wasn't started. So a lower form or spin of it may have been missed, and its energy and levels aren't settled. With the Fermi level at the conduction-band bottom, Zn on Ta's site and a distant vacancy of Zn together seem to cost less, so there this vacancy may turn into such a pair.", "These numbers aren't settled, and are only for information. The charges that came out stable are +3, 0 and −5. With the Fermi level at the valence-band top, the formation energy came out at 6.77 eV at a charge of +1. Counted from the valence-band top, the runs put the level (+3/0) at 0.98 eV.", "O₂ is taken as no richer than at 1000 K and 1 bar, and all else is at 0 K. With the Fermi level near enough to the conduction-band bottom its energy is below zero, so it would form until it had pushed the Fermi level back.", "The size correction reaches 2.0 eV, so the energy at a charge of −5 is less sure. Its structure at a charge of +1 isn't described here, and may differ by bonds that are broken or made. Each charge's spin was chosen at a k-point that splits degenerate levels, and in PBEsol unless another came close there or a triplet was run as above, so a higher one may be the true one. Only the nearest neighbours are listed, so longer bonds may be left out. In such a compound of Ta, HSE06's gap may be too wide as well as too narrow, and the levels' depths err with it. The edges' error also passes into the formation energies of charged states, and of those with a shallow or localised carrier.", "Separate calculations, on this crystal or similar ones, suggest that, at a charge of −3, −4 or −5, the vacancy may have a lower structure than this search found, in which an atom of another element has left its own site for the empty one. So the values that this is estimated to change most aren't given, and others may be off by some tenths of an eV. The other values and notes are for the structures that were found, which may persist behind a barrier that wasn't calculated.", "The remaining notes are on the crystal's structure and ground state.", "The crystal lies 7 meV per atom above another structure of this formula, a measured one (COD 2002311) in space group Pbcn."]}, "run_times": {"this_property": ["Our DFT code, r²SCAN single point (18 atoms, 75 k-points): 10 s on 4 vCPUs (AMD EPYC).", "Our DFT code, HSE06 single point with band energies (18 atoms, 32 k-points, bands at 1 k-point): 25 s on 16 vCPUs (AMD EPYC).", "Our DFT code, r²SCAN single point with band energies (18 atoms, 108 k-points, bands at 4 k-points): 9 s on 4 vCPUs (AMD EPYC).", "Our DFT code, r²SCAN DFPT Γ-point phonons, permittivity and Born charges with their ground state (18 atoms, 75 k-points, further k-points of its own for the field's response): 22 s on 16 vCPUs (AMD EPYC).", "pydefect, finite-size charge corrections, 80 runs: 2 to 5 s each on 4 vCPUs, summing to 3.5 min.", "Our DFT code, r²SCAN relaxation of a supercell's atoms, to compare its spins, 2 runs (71 atoms, 1 k-point): 1.7 min (4 steps) and 5.8 min (spin-polarised, 7 steps) on 4 vCPUs (Intel Xeon).", "Its runs, timed or not, include those on the perfect crystal, and any on an element, but not those behind its hull of competing phases."]}}